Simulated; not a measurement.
{"formula": "CaB4O7", "space_group": "P2_1/c", "property": "relaxed structure and ground state", "method": {"name": "vdW-DF2", "program": "VASP 6.6.1", "in_general": "The crystal is relaxed with density functional theory in VASP, a plane-wave PAW code, using vdW-DF2, a nonlocal van der Waals functional, with spin. DFT starts from a learned potential's guess (PET-MAD or PET-OMat) where that lies near the starting structure, and from the starting structure too where the guess goes far. A few collinear magnetic orders are tried wherever a moment survives, and the relaxation keeps the starting symmetry unless such an order lowers it. All this is at 0 K, for perfectly ordered crystals, without zero-point energy, spin–orbit coupling or a Hubbard U. VASP gives the energies, forces and stresses, and our own optimiser moves the atoms and the cell, with the stress corrected for the finite cutoff."}, "structure": {"cell": {"a": 7.924, "b": 10.012, "c": 14.651, "beta": 121.17}, "sites": [["Ca", "4e", 0.0101, 0.1166, 0.3445], ["Ca", "4e", 0.3581, 0.0822, 0.0637], ["B", "4e", 0.0824, 0.5687, 0.6815], ["B", "4e", 0.1265, 0.7093, 0.5503], ["B", "4e", 0.2266, 0.1089, 0.8038], ["B", "4e", 0.2236, 0.1791, 0.2088], ["B", "4e", 0.2758, 0.6703, 0.8682], ["B", "4e", 0.292, 0.5838, 0.0353], ["B", "4e", 0.3043, 0.1075, 0.6547], ["B", "4e", 0.4372, 0.7088, 0.5408], ["O", "4e", 0.0068, 0.1486, 0.9252], ["O", "4e", 0.0745, 0.0259, 0.8027], ["O", "4e", 0.1224, 0.653, 0.0434], ["O", "4e", 0.1549, 0.2479, 0.2643], ["O", "4e", 0.1964, 0.0481, 0.1782], ["O", "4e", 0.2194, 0.5745, 0.9162], ["O", "4e", 0.2173, 0.6682, 0.7618], ["O", "4e", 0.259, 0.6367, 0.5378], ["O", "4e", 0.2749, 0.038, 0.7268], ["O", "4e", 0.3119, 0.0544, 0.5718], ["O", "4e", 0.3149, 0.248, 0.6627], ["O", "4e", 0.3876, 0.7212, 0.4268], ["O", "4e", 0.4001, 0.1116, 0.9115], ["O", "4e", 0.4664, 0.6638, 0.0908]], "relaxed_in": "vdW-DF2", "starting_structure": "a measured one from the Crystallography Open Database", "before_relaxation": {"space_group": "P2_1/c", "cell": {"a": 7.85, "b": 9.95, "c": 14.381, "beta": 120.96}, "sites": [["Ca", "4e", 0.0176, 0.1179, 0.3476], ["Ca", "4e", 0.3633, 0.0809, 0.0667], ["B", "4e", 0.083, 0.568, 0.681], ["B", "4e", 0.131, 0.709, 0.551], ["B", "4e", 0.221, 0.108, 0.802], ["B", "4e", 0.224, 0.18, 0.208], ["B", "4e", 0.278, 0.673, 0.869], ["B", "4e", 0.29, 0.586, 0.035], ["B", "4e", 0.303, 0.106, 0.654], ["B", "4e", 0.436, 0.707, 0.541], ["O", "4e", 0.008, 0.147, 0.926], ["O", "4e", 0.069, 0.025, 0.802], ["O", "4e", 0.121, 0.654, 0.044], ["O", "4e", 0.149, 0.25, 0.261], ["O", "4e", 0.197, 0.049, 0.178], ["O", "4e", 0.219, 0.577, 0.916], ["O", "4e", 0.221, 0.668, 0.761], ["O", "4e", 0.259, 0.637, 0.538], ["O", "4e", 0.272, 0.037, 0.725], ["O", "4e", 0.31, 0.054, 0.57], ["O", "4e", 0.317, 0.248, 0.663], ["O", "4e", 0.386, 0.719, 0.426], ["O", "4e", 0.397, 0.11, 0.912], ["O", "4e", 0.471, 0.665, 0.093]]}}, "values": {"volume_Å3_per_atom": 10.36, "density_g_per_cm3": 2.61, "formation_energy_eV_per_atom": -2.824, "band_gap_eV": 5.41, "least_direct_gap_eV": 5.41, "magnetic_order": "none"}, "measured": ["The calculation began from the structure of COD 1531019 (Zayakina and Brovkin, Kristallografiya, 1977)."], "notes_on_the_results": {"notes": ["Relaxed CaB₄O₇: space group P2_1/c, 96 atoms in the primitive cell, 10.36 Å³ per atom, 2.61 g/cm³", "Neighbours: Ca1 has 8 O at 2.37 to 2.99 Å [1 more O at 3.51 Å]. Ca2 has 8 O (7 at 2.29 to 2.62 and 1 at 3.18 Å) [1 more O at 3.33 Å]. B1, B3, B6 and B8 have 4 O at 1.43 to 1.57 Å. B2, B4, B5 and B7 have 3 O at 1.35 to 1.42 Å. O1 and O13 have 2 B at 1.42 to 1.56 Å (118 to 129° apart) and 2 Ca at 2.44 to 2.64 Å. O2, O4, O5, O6, O11 and O12 have 2 B at 1.37 to 1.54 Å (118 to 137° apart) and 1 Ca at 2.37 to 2.61 Å. O3 and O8 have 2 B (1 at 1.36 to 1.38 and 1 at 1.57 Å) (117 to 120° apart) and 1 Ca at 2.29 to 2.39 Å. O7 and O10 have 2 B at 1.35 to 1.49 Å (126 to 131° apart) and 1 Ca at 2.72 to 2.99 Å. O9 has 2 B at 1.38 and 1.54 Å (122° apart) and 2 Ca at 2.48 and 3.18 Å. O14 has 2 B at 1.43 Å (111° apart). The shortest Ca–B distance is 2.88 Å and Ca–Ca 3.95 Å.", "Formation energy: −2.824 eV per atom, from fcc Ca (space group Fm-3m), α-rhombohedral B (space group R-3m) and O₂ molecules.", "Magnetism: no moments survive from a start with parallel spins.", "Band gap (vdW-DF2): 5.41 eV, direct, at Γ."]}, "run_times": {"this_calculation": ["The learned potential PET-MAD, first guess at the structure, which DFT may not use (96 atoms): 63 s on 4 vCPUs (AMD EPYC).", "VASP, vdW-DF2 single point, 2 runs (96 atoms): 12 min (6 k-points, spin-polarised, light settings) and 21 min (24 k-points) on 32 vCPUs (AMD EPYC).", "The learned potential PET-OMat, finite-difference Hessian to precondition DFT's relaxation (96 atoms): 62 s on 4 vCPUs (AMD EPYC).", "VASP, vdW-DF2 relaxation (96 atoms, 6 k-points, 7 steps): 45 min on 32 vCPUs (AMD EPYC).", "VASP, vdW-DF2 single point with band energies (96 atoms, 12 k-points, bands at 59 k-points): 57 min on 32 vCPUs (AMD EPYC).", "Together these used 72 vCPU-hours."]}}